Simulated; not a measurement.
{"formula": "Ba5Si2N6", "space_group": "C2/m", "property": "spin–orbit splittings at the band edges", "method": {"name": "r²SCAN with spin–orbit coupling", "program": "dft", "known_error": "In our tests on 11 semiconductors with no atom heavier than tellurium, r²SCAN's split-off energies were typically 5% under the measured ones (in Carrier and Wei, arXiv:cond-mat/0403409), while its gaps are usually too narrow, and its spin splittings have had only one test against measurement (Sakano et al., arXiv:1205.3005)."}, "notes": ["The bands, and so the gap, were made self-consistent with spin–orbit coupling, with no atom moved.", "The crystal has an inversion, which with time reversal keeps every level twofold, so no band's spins are split.", "Coordinates of k are in the reciprocal axes of the conventional cell.", "The remaining notes are on the crystal's structure and ground state.", "The gap in r²SCAN is typically 20 to 30% too narrow, by our tests."], "caution": "The crystal's structure or ground state is in some doubt; see the notes after the results.", "structure": {"cell": {"a": 6.995, "b": 10.653, "c": 13.645, "beta": 103.31}, "sites": [["Ba", "4g", 0, 0.1904, 0], ["Ba", "4h", 0, 0.2266, 0.5], ["Ba", "4i", 0.0994, 0, 0.6977], ["Ba", "8j", 0.0628, 0.3282, 0.7665], ["Si", "4i", 0.3443, 0, 0.4293], ["Si", "4i", 0.3541, 0, 0.9276], ["N", "4i", 0.379, 0, 0.0618], ["N", "4i", 0.3931, 0, 0.5666], ["N", "8j", 0.2238, 0.135, 0.3717], ["N", "8j", 0.2461, 0.1365, 0.8676]], "relaxed_in": "r²SCAN", "starting_structure": "a guess, made by putting other elements into another crystal's structure, and relaxing or resizing it with learned potentials"}, "values": {"r²SCAN_gap_without_the_coupling_eV": 1.29, "r²SCAN_gap_with_the_coupling_eV": 1.3, "valence_top_at": "Γ", "conduction_bottom_at": "zone-boundary point k = (0, 1, 0)", "valence_spin_splitting_meV": 0, "valence_spin_splitting_coefficient_α_eV_Å": 0, "conduction_spin_splitting_meV": 0, "conduction_spin_splitting_coefficient_α_eV_Å": 0}, "ground_state": {"method": "r²SCAN", "program": "dft", "energy_above_hull_meV_per_atom": 34, "magnetic_order": "none"}, "notes_on_the_results": {"notes": ["Without the coupling, neither edge is a threefold level that lies clear of the other bands, so no split-off energy is given.", "The remaining notes are on the crystal's structure and ground state.", "Another structure of this formula, a measured one (COD 1005021) in space group P2_12_12_1, lies 33 meV per atom below the crystal."]}, "run_times": {"this_property": ["r²SCAN+SOC single point with band energies (26 atoms, 24 k-points, with a search for the band edges over many further k-points): 25 s on 16 vCPUs (AMD EPYC)."]}}